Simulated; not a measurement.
{"formula": "PdAu3", "space_group": "Pm-3m", "property": "relaxed structure and ground state", "method": {"name": "HSEsol", "program": "dft", "in_general": "The crystal is relaxed with density functional theory in a plane-wave PAW code, using HSEsol, a hybrid of PBEsol with a quarter of exact exchange at short range, with spin. DFT starts from a learned potential's guess (PET-MAD or PET-OMat) where that lies near the starting structure, and from the starting structure too where the guess goes far. A few collinear magnetic orders are tried wherever a moment survives, and the relaxation keeps the starting symmetry unless such an order lowers it. All this is at 0 K, for perfectly ordered crystals, without zero-point energy, spin–orbit coupling, a Hubbard U or long-range dispersion forces. Here r²SCAN relaxes each crystal first and searches its magnetic orders. HSEsol then relaxes it again on a coarser k-mesh, and its energy is corrected to the usual mesh by the change that r²SCAN shows between the two. In HSE06, where we tested it, that leaves an error of about 2 meV per atom in an insulator, and up to 20 in a metal. Where both functionals give a crystal no moments and a gap of over 0.15 eV, and r²SCAN shows that the coarser mesh displaces its structure, that is corrected in the same way.", "caveats": ["HSEsol keeps HSE06's screening length, which HSE06's authors chose partly by its agreement with 13 solids' measured band gaps.", "It usually exists as a random alloy. This is an ordered model of it, of the Cu₃Au type."]}, "notes": ["HSEsol began from r²SCAN's result, and ran on a coarser k-mesh. Its energy is corrected to the usual mesh by the change that r²SCAN shows between the two, which in a metal leaves it uncertain by 5 to 20 meV per atom."], "values": {"volume_Å3_per_atom": 16.29, "density_g_per_cm3": 17.77, "formation_energy_eV_per_atom": -0.095, "band_gap_eV": 0.0, "magnetic_order": "none"}, "structure": {"cell": {"a": 4.024}, "sites": [["Pd", "1a", 0, 0, 0], ["Au", "3c", 0, 0.5, 0.5]], "relaxed_in": "HSEsol", "starting_structure": "a calculated one from the Materials Project", "before_relaxation": {"space_group": "Pm-3m", "cell": {"a": 4.071}, "sites": [["Pd", "1a", 0, 0, 0], ["Au", "3c", 0, 0.5, 0.5]]}}, "notes_on_the_results": {"notes": ["Relaxed PdAu₃: space group Pm-3m, 4 atoms in the primitive cell, 16.29 Å³ per atom, 17.77 g/cm³", "Neighbours: Pd has 12 Au at 2.85 Å [cuboctahedron]. Au has 4 Pd at 2.85 Å and 8 Au at 2.85 Å [cuboctahedron].", "Formation energy: −0.095 eV per atom, from fcc Pd (space group Fm-3m, ferromagnetic in the lowest state that our search found in HSEsol, unlike the real metal) and fcc Au (space group Fm-3m).", "Magnetism: no moments. No lower state with moments came from a search in r²SCAN, or from a start with high spins in HSEsol.", "r²SCAN had relaxed the crystal to 16.82 Å³ per atom.", "Band gap (HSEsol): none, so it is a metal."]}, "run_times": {"this_calculation": ["The learned potential PET-MAD, first guess at the structure, which DFT may not use (4 atoms): 17 s on 4 vCPUs (AMD EPYC).", "r²SCAN single point, 6 runs (4 atoms): from 3 s (128 k-points, spin-polarised) to 5 s (3,456 k-points) on 4 vCPUs (AMD EPYC), summing to 20 s.", "r²SCAN relaxation, 2 runs (4 atoms): 4 s (9×9×9 k-mesh, 5 steps) and 7 s (3,456 k-points, 4 steps) on 4 vCPUs (AMD EPYC).", "HSEsol single point, 3 runs (4 atoms, 500 k-points): from 23 s to 46 s (spin-polarised) on 16 vCPUs (Intel Xeon), summing to 1.8 min.", "HSEsol relaxation (4 atoms, 500 k-points, 5 steps): 1.9 min on 16 vCPUs (Intel Xeon).", "Together these used 62 vCPU-minutes."]}}